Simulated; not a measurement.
{"reaction": "[Ni(H₂O)₆]²⁺ + C₇H₄O₃²⁻ ⇌ [Ni(C₇H₄O₃)(H₂O)₄] + 2 H₂O", "what": "Binding of C₇H₄O₃²⁻, to give Ni(II) with 1 × salicylate, at a net charge of 0", "ligand": {"name": "salicylate", "as_a_neutral_molecule": "C₇H₆O₃", "SMILES_without_its_movable_protons,_and_with_its_donors_numbered": "[O-:1]c1ccccc1C([O-:2])=[O:3]"}, "about": "An equilibrium in water at 25 °C and infinite dilution, of the sort that decides what wet etches, cleans and polishes dissolve and keep in solution. A complex here has one central atom, and is given in its lowest form found, with whatever number of bound waters that has. Ions and ligands are crossed to fill series, so many of these species would really precipitate, polymerise or react further, or form too slowly to be seen, and none of that is considered.", "series": ["Binding of C₇H₄O₃²⁻, to give M(II) with 1 × salicylate, at a net charge of 0", "Binding of L, with a charge of −2, to give Ni(II) with 1 × L, at a net charge of 0", "Binding of C₇H₄O₃²⁻, to give Ni(II) with n × salicylate, at a net charge of +2 − 2n"], "method": {"solvent": "There are two models of the water, both inside a continuum. The fuller one gives each solute 12 explicit outer waters, beyond any that are bound to its centre. The other has no outer waters. The continuum has no hydrogen bonds, and hydrates small or highly charged ions too weakly, so without outer waters a reaction that neutralises charge is often too favourable by many powers of ten.", "structures": "The learned potential OrbMol-v2, with a cheap continuum and corrections from DFT, searched the number of bound waters, the donors, the protons' places, the shape and the conformation. The lowest forms were then relaxed in B3LYP-D4 by PySCF, in C-PCM water with SMD's radii, with def2-SVP on H to F, def2-TZVP on heavier atoms (less the main groups' f functions), and diffuse functions on N, chalcogens and halogens. They were ranked by their free energy in ωB97M-V, the main method, less 8 kJ/mol for each bound water, which is our estimate of its gain from outer waters. The lowest was given outer waters, as were any close second and any likely form with one or two more bound waters, which may last only among outer ones. The lowest of those was then taken, by that method and the potential's vibrations, or by DFT's own where those were in doubt. It's used in every method. The model with no outer waters uses the form from which that cluster was begun, which needn't be its own lowest. Except under its clusters, a species is described below as it is with no outer waters.", "outer_waters": "The learned potential searched about 250 arrangements of the outer waters on that form, and B3LYP-D4 relaxed the whole of the likeliest cluster in which the solute keeps its protons and ligands. Its vibrations are from one-sided differences of DFT's forces, less the potential's estimate of their anharmonic error. A solute X has the chemical potential of X(H₂O)₁₂, less that of (H₂O)₁₂ at a twelfth of the liquid's concentration. One minimum so stands for the liquid's many arrangements. Bound waters may come off as it relaxes, which leaves more than 12 outer ones, and those further ones are subtracted at water's own chemical potential. The solute's conformation isn't searched again among the waters, so it may keep an inner hydrogen bond that they would really open. A free ligand, or an ion with only water's ligands, usually has the mean of two or three independent searches. Any CCSD(T) value with outer waters is ωB97M-V's, plus what CCSD(T) changes in the reaction without them, in which each proton is for this counted as H₃O⁺ less H₂O. There is none if a species has another form among the waters.", "free_energies": "All methods share the terms for nuclear motion: a rigid rotor with B3LYP-D4's unscaled harmonic vibrations, from differences of its forces, with Grimme's free-rotor entropy for modes under about 100 cm⁻¹. Small imaginary wavenumbers, which waters' nearly free turns often give, count as real. The terms include the spin's multiplicity and the symmetry number, which for a complex and its clusters is that of its donors on the nearest ideal polyhedron, halved if it's chiral and its ligand isn't. A linear complex has the whole molecule's, if that is larger. Other forms, conformers and orbital degeneracy aren't counted. Solutes are at 1 mol/L, and water is the pure liquid.", "energies": "Final energies are single points by PySCF, in the def2-TZVPD basis with density fitting, in SMD's continuum of water at 25 °C, with SMD18's radii for Br and I and at least 2 Å for each metal. Elements past Kr have def2's scalar-relativistic core potentials, and there is no other relativity, no spin–orbit coupling and no counterpoise correction. The second continuum is C-PCM, with 1.2 times the van der Waals radii (1.32 Å for H, and at least 2.4 Å for metals) and no surface tensions. The values in a vacuum are on the same structures. There most ions with two or more negative charges don't bind their last electrons, which only the basis holds in. Open shells are unrestricted. Several fillings of the centre's open shell were tried where its levels lie close.", "water": "With outer waters, a water molecule's chemical potential is the step from (H₂O)₁₂ to (H₂O)₁₃, by the means of about 16 searches of each. Without them, it's that of one molecule in the continuum, at 55.34 mol/L.", "properties": "Charges, spins and Wiberg's bond orders are of ωB97M-V's orbitals in SMD, in intrinsic atomic orbitals that are built on the free atoms' Hartree–Fock orbitals. The frontier levels are that calculation's too, where the lowest empty one is often a diffuse state, and the dipole is about the centre of mass.", "tests": "Of 464 species that were searched again with twice the starts, 13 came out over 14 kJ/mol lower with outer waters, which is 2.5 powers of ten in a constant, and 13 as much higher. The largest fall was 25 kJ/mol. Of 925 searches of outer waters on ions that had several, 1 ended over 25 kJ/mol above their middle one, or the lower of two. Such a stray is left out, but wouldn't be noticed in a complex with a ligand, which nearly always has only one. In 189 reactions with no outer waters, ωB97M-V/def2-QZVPPD was 2.9 kJ/mol from the main method on average (4.2% of their free energies' mean size). In 189 reactions with no outer waters, ωB97M-V by Psi4 was 0.9 kJ/mol from the main method on average (1.3% of their free energies' mean size).", "runs": "The runs below include those on rival forms, whose warnings needn't apply to the forms that are used."}, "results": [{"model": "with 12 outer waters", "equation": "[Ni(H₂O)₆]²⁺ + C₇H₄O₃²⁻ ⇌ [Ni(C₇H₄O₃)(H₂O)₄] + 2 H₂O", "known_error": "Against 553 binding constants that were measured, or follow from measured constants, ωB97M-V's values with 12 outer waters were 2.5 powers of ten off on average (50% of their mean size), with a mean error of +1.8. The other methods' average misses were: PBE0-D3(BJ) 3.3, r²SCAN-D4 2.9, CCSD(T) 2.5 (on 131). Between like-charged cases that differ only in the ion or the ligand, the 2741 changes were off by 67% of their measured mean size, and 92% of the 1754 of a power of ten or more had the right sign. Within one oxidation state, the 2708 changes were off by 67% of their measured mean size, and 92% of the 1736 of a power of ten or more had the right sign. The check of ωB97M-V, whose marks were 2 powers of ten, 50% and 85%, was missed. For the 172 with a ligand that we class, like this one, as binding by two donors, the mean error was +2.3, with a standard deviation of 1.8. For the 77 with this case's charges, the mean error was +2.1, with a standard deviation of 2.1. For the 43 with this ion, the mean error was +3.4, with a standard deviation of 2.5. For the 8 with this ligand, the mean error was +1.3, with a standard deviation of 1.3.", "scatter": "Independent searches of one solute's outer waters scatter by about 6 kJ/mol, which here is a standard deviation of about 1.3 in the value.", "log₁₀ K of binding": {"ωB97M-V": 10.5, "PBE0-D3(BJ)": 12.0, "r²SCAN-D4": 11.8}, "agreement": "The 3 methods agree in sign, and span 1.5, or 14% of ωB97M-V's value. They share the structures and the model of the water, whose errors aren't in that spread."}, {"model": "with no outer waters", "equation": "[Ni(H₂O)₆]²⁺ + C₇H₄O₃²⁻ ⇌ [Ni(C₇H₄O₃)(H₂O)₄] + 2 H₂O", "known_error": "Against 553 binding constants that were measured, or follow from measured constants, ωB97M-V's values with no outer waters were 9.3 powers of ten off on average (185% of their mean size), with a mean error of +9.3. The other methods' average misses were: PBE0-D3(BJ) 10.0, r²SCAN-D4 10.1, LC-ωPBE-D3(BJ) 10.4, CCSD(T) 9.1 (on 188). Between like-charged cases that differ only in the ion or the ligand, the 2741 changes were off by 121% of their measured mean size, and 93% of the 1754 of a power of ten or more had the right sign. Within one oxidation state, the 2708 changes were off by 120% of their measured mean size, and 93% of the 1736 of a power of ten or more had the right sign. The check of ωB97M-V, whose marks were 2 powers of ten, 50% and 85%, was missed. For the 172 with a ligand that we class, like this one, as binding by two donors, the mean error was +9.8, with a standard deviation of 4.6. For the 77 with this case's charges, the mean error was +10.2, with a standard deviation of 3.4. For the 43 with this ion, the mean error was +9.3, with a standard deviation of 5.4. For the 8 with this ligand, the mean error was +15.1, with a standard deviation of 3.9.", "log₁₀ K of binding": {"ωB97M-V": 20.4, "PBE0-D3(BJ)": 20.8, "r²SCAN-D4": 21.5, "LC-ωPBE-D3(BJ)": 21.1}, "agreement": "The 4 methods agree in sign, and span 1.1, or 5% of ωB97M-V's value. They share the structures and the model of the water, whose errors aren't in that spread.", "in_another_continuum": {"ωB97M-V in C-PCM": 27.6}}], "free_energy's_parts_kJ_per_mol": {"ωB97M-V energy in a vacuum": -1618.1, "ωB97M-V SMD solvation": 1516.3, "B3LYP-D4 nuclear motion, with spin and symmetry": -14.6, "total with no outer waters": -116.4, "ωB97M-V change to the model with outer waters": 56.4, "total with 12 outer waters": -60.0}, "second_search": {"about": "The species were searched again, with twice the starts and other random numbers, and their outer waters once more. The record's other values are the first search's.", "equation": "[Ni(H₂O)₆]²⁺ + C₇H₄O₃²⁻ ⇌ [Ni(C₇H₄O₃)(H₂O)₄] + 2 H₂O", "ωB97M-V's log₁₀ K of binding": {"with 12 outer waters": 11.5, "with no outer waters": 19.4}, "ωB97M-V_free_energy_above_the_first_search's_form_with_no_outer_waters_kJ_per_mol": {"[Ni(H₂O)₆]²⁺": -4.2, "C₇H₄O₃²⁻": -0.4, "[Ni(C₇H₄O₃)(H₂O)₄]": 0.9}}, "species": [{"species": "[Ni(H₂O)₆]²⁺", "spin": "triplet", "spins_tried": ["triplet"], "ωB97M-V_⟨S²⟩": 2.003, "coordination_number": 6, "shape": "octahedral", "bonds_to_the_centre": [{"donor": "H₂O", "B3LYP-D4_lengths_Å": [2.083, 2.084, 2.085, 2.086, 2.086, 2.088], "ωB97M-V_bond_orders": [0.17, 0.17, 0.17, 0.17, 0.17, 0.16]}], "ωB97M-V_charges_e": {"Ni": 1.42, "H₂O, on average": 0.1}, "ωB97M-V_spin_on_the_centre": 1.78, "most_positive_proton": {"on": "O", "ωB97M-V_charge_e": 0.436, "B3LYP-D4_bond_length_Å": 0.972}, "ωB97M-V_levels_eV": {"highest filled": -11.33, "lowest empty": 0.349}, "ωB97M-V_dipole_D": 3.65, "ωB97M-V_SMD_solvation_energy_kJ_per_mol": -916.6, "B3LYP-D4_zero_point_energy_kJ_per_mol": 390.5, "B3LYP-D4_symmetric_stretch_of_the_bonds_to_the_centre_cm⁻¹": 361, "symmetry_number": 24, "searched": {"relaxations by the learned potential": 264, "constitutions ranked by DFT": 7, "forms that DFT began to relax": 5}, "its_clusters_with_outer_waters": [{"hydrogen_bonds_given_to_the_outer_waters": 12, "hydrogen_bonds_taken_from_them": 6, "ωB97M-V_charge_on_them_e": 0.51, "B3LYP-D4_bonds_to_the_centre_Å": {"H₂O": [2.1, 2.103, 2.104, 2.112, 2.113, 2.114]}, "ωB97M-V_chemical_potential_less_that_with_no_outer_waters_kJ_per_mol": -19.2}, {"hydrogen_bonds_given_to_the_outer_waters": 12, "hydrogen_bonds_taken_from_them": 5, "ωB97M-V_charge_on_them_e": 0.55, "B3LYP-D4_bonds_to_the_centre_Å": {"H₂O": [2.098, 2.099, 2.101, 2.102, 2.119, 2.124]}, "ωB97M-V_chemical_potential_less_that_with_no_outer_waters_kJ_per_mol": -19.9}, {"hydrogen_bonds_given_to_the_outer_waters": 12, "hydrogen_bonds_taken_from_them": 5, "ωB97M-V_charge_on_them_e": 0.56, "B3LYP-D4_bonds_to_the_centre_Å": {"H₂O": [2.079, 2.094, 2.108, 2.108, 2.121, 2.14]}, "ωB97M-V_chemical_potential_less_that_with_no_outer_waters_kJ_per_mol": -19.3}]}, {"species": "C₇H₄O₃²⁻", "spin": "singlet", "ωB97M-V_most_negative_donor's_charge_e": -0.87, "ωB97M-V_levels_eV": {"highest filled": -7.191, "lowest empty": 1.165}, "ωB97M-V_dipole_D": 13.85, "ωB97M-V_SMD_solvation_energy_kJ_per_mol": -875.1, "B3LYP-D4_zero_point_energy_kJ_per_mol": 245.5, "symmetry_number": 1, "searched": {"relaxations by the learned potential": 176, "constitutions ranked by DFT": 1, "forms that DFT began to relax": 2}, "its_clusters_with_outer_waters": [{"hydrogen_bonds_given_to_the_outer_waters": 0, "hydrogen_bonds_taken_from_them": 7, "ωB97M-V_charge_on_them_e": -0.63, "ωB97M-V_chemical_potential_less_that_with_no_outer_waters_kJ_per_mol": -45.5}, {"hydrogen_bonds_given_to_the_outer_waters": 0, "hydrogen_bonds_taken_from_them": 7, "ωB97M-V_charge_on_them_e": -0.59, "ωB97M-V_chemical_potential_less_that_with_no_outer_waters_kJ_per_mol": -43.6}, {"hydrogen_bonds_given_to_the_outer_waters": 0, "hydrogen_bonds_taken_from_them": 8, "ωB97M-V_charge_on_them_e": -0.63, "ωB97M-V_chemical_potential_less_that_with_no_outer_waters_kJ_per_mol": -55.2}]}, {"species": "[Ni(C₇H₄O₃)(H₂O)₄]", "spin": "triplet", "spins_tried": ["triplet"], "ωB97M-V_⟨S²⟩": 2.003, "coordination_number": 6, "shape": "octahedral", "opposite_each_other": ["H₂O and H₂O", "H₂O and carboxyl O of C₇H₄O₃", "H₂O and phenolic O of C₇H₄O₃"], "bonds_to_the_centre": [{"donor": "phenolic O of C₇H₄O₃", "B3LYP-D4_lengths_Å": [1.973], "ωB97M-V_bond_orders": [0.24]}, {"donor": "carboxyl O of C₇H₄O₃", "B3LYP-D4_lengths_Å": [1.989], "ωB97M-V_bond_orders": [0.22]}, {"donor": "H₂O", "B3LYP-D4_lengths_Å": [2.125, 2.132, 2.137, 2.143], "ωB97M-V_bond_orders": [0.14, 0.14, 0.14, 0.14]}], "ωB97M-V_charges_e": {"Ni": 1.38, "C₇H₄O₃": -1.7, "H₂O, on average": 0.08}, "ωB97M-V_spin_on_the_centre": 1.76, "most_positive_proton": {"on": "O", "ωB97M-V_charge_e": 0.431, "B3LYP-D4_bond_length_Å": 0.971}, "ωB97M-V_levels_eV": {"highest filled": -7.855, "lowest empty": 0.586}, "ωB97M-V_dipole_D": 16.46, "ωB97M-V_SMD_solvation_energy_kJ_per_mol": -213.8, "B3LYP-D4_zero_point_energy_kJ_per_mol": 511.0, "symmetry_number": 1, "searched": {"relaxations by the learned potential": 220, "constitutions ranked by DFT": 32, "forms that DFT began to relax": 9}, "other_forms": [{"form": "[Ni(C₇H₅O₃)(OH)(H₂O)₄]", "spin": "triplet", "shape": "octahedral", "donors": {"carboxyl O of C₇H₅O₃": 1, "H₂O": 4, "OH": 1}, "the_ligands'_movable_protons_are_on": {"phenolic O": 1}, "free_energy_above_it_with_no_outer_waters_kJ_per_mol": {"ωB97M-V": 28.6, "PBE0-D3(BJ)": 26.7, "r²SCAN-D4": 24.5, "LC-ωPBE-D3(BJ)": 31.7}}, {"form": "[Ni(C₇H₄O₃)(H₂O)₃]", "spin": "triplet", "shape": "square pyramidal", "donors": {"phenolic O of C₇H₄O₃": 1, "carboxyl O of C₇H₄O₃": 1, "H₂O": 3}, "free_energy_above_it_with_no_outer_waters_kJ_per_mol": {"ωB97M-V": 18.3, "PBE0-D3(BJ)": 12.8, "r²SCAN-D4": 19.8, "LC-ωPBE-D3(BJ)": 12.1}}], "B3LYP-D4_harmonic_wavenumbers_cm⁻¹": "57i 31 44 49 78 90 96 100 125 126 129 133 156 171 186 215 230 254 257 298 302 320 330 420 431 435 447 456 471 476 529 543 550 564 584 619 625 672 723 779 819 839 887 890 988 1014 1055 1106 1143 1158 1251 1288 1366 1386 1475 1489 1550 1580 1584 1586 1588 1592 1648 3167 3181 3190 3206 3748 3750 3751 3754 3821 3825 3826 3827", "B3LYP-D4_atoms_Å": "Ni 0.000 0.000 0.000; O 0.899 -0.477 1.690; C 0.747 -1.654 2.256; C 1.786 -2.116 3.115; C 1.723 -3.343 3.757; C 0.607 -4.180 3.577; C -0.427 -3.745 2.759; C -0.398 -2.503 2.087; C -1.603 -2.143 1.266; O -1.557 -1.156 0.441; O -2.654 -2.819 1.394; H 2.652 -1.462 3.248; H 2.549 -3.659 4.401; H 0.552 -5.152 4.073; H -1.304 -4.378 2.617; O 1.651 1.223 -0.541; O -0.932 1.712 0.890; O -0.889 0.610 -1.839; O 0.910 -1.593 -1.095; H 1.417 2.128 -0.804; H 2.267 1.326 0.202; H -1.872 1.533 1.057; H -0.553 1.873 1.770; H -1.592 0.002 -2.120; H -1.322 1.477 -1.774; H 0.885 -2.427 -0.597; H 1.853 -1.430 -1.261", "its_clusters_with_outer_waters": [{"hydrogen_bonds_given_to_the_outer_waters": 8, "hydrogen_bonds_taken_from_them": 8, "ωB97M-V_charge_on_them_e": 0.0, "B3LYP-D4_bonds_to_the_centre_Å": {"carboxyl O of C₇H₄O₃": [2.026], "phenolic O of C₇H₄O₃": [2.036], "H₂O": [2.112, 2.123, 2.134, 2.153]}, "ωB97M-V_chemical_potential_less_that_with_no_outer_waters_kJ_per_mol": -29.1}], "the_first_cluster's_B3LYP-D4_atoms_Å": "Ni 0.000 0.000 0.000; O 0.962 0.329 1.765; C 1.176 -0.662 2.629; C 2.360 -0.637 3.405; C 2.633 -1.617 4.351; C 1.725 -2.664 4.571; C 0.548 -2.696 3.832; C 0.251 -1.724 2.855; C -1.038 -1.866 2.116; O -1.173 -1.350 0.953; O -1.980 -2.517 2.649; H 3.063 0.183 3.241; H 3.562 -1.566 4.926; H 1.935 -3.439 5.311; H -0.173 -3.498 3.993; O 1.142 1.469 -1.047; O -1.465 1.521 0.416; O -0.992 -0.412 -1.831; O 1.439 -1.486 -0.427; H 0.587 2.255 -1.257; H 1.852 1.787 -0.437; H -2.403 1.199 0.486; H -1.247 1.916 1.297; H -1.864 -0.838 -1.650; H -1.174 0.357 -2.433; H 2.359 -1.124 -0.386; H 1.340 -1.784 -1.360; O -0.822 3.335 -1.468; H -1.225 2.826 -0.720; H -0.877 4.274 -1.239; O -3.858 -3.786 1.052; H -3.826 -3.218 0.256; H -3.172 -3.373 1.633; O -3.209 -1.651 -0.760; H -2.521 -1.648 -0.043; H -3.760 -0.882 -0.509; O 2.978 1.778 0.897; H 2.274 1.274 1.401; H 3.220 2.547 1.431; O -4.227 -0.795 2.887; H -3.435 -1.375 2.838; H -4.976 -1.418 2.742; O -6.079 -2.812 2.332; H -6.747 -2.585 1.668; H -5.345 -3.243 1.824; O -4.029 0.660 0.619; H -4.143 0.169 1.479; H -4.706 1.353 0.616; O 0.986 -1.859 -3.162; H 0.166 -1.408 -2.865; H 1.613 -1.117 -3.311; O 3.967 -0.380 -0.569; H 3.769 -0.098 -1.486; H 3.811 0.425 -0.030; O 2.701 0.358 -3.023; H 2.095 0.855 -2.423; H 2.964 0.985 -3.713; O -0.461 2.331 2.814; H 0.030 3.165 2.765; H 0.185 1.630 2.533; O -1.462 1.652 -3.514; H -1.248 2.404 -2.914; H -0.778 1.671 -4.200"}], "run_times": ["a search by a learned potential (OrbMol-v2, with a cheap continuum), with single points by B3LYP-D4 in C-PCM water in PySCF, 3 runs (3 to 19 atoms): 18 to 202 s each on 8 vCPUs (AMD EPYC, Intel Xeon).", "relaxation of the likeliest forms by B3LYP-D4 in C-PCM water, in PySCF, 4 runs (14 to 19 atoms): 64 to 481 s each on 8 vCPUs (AMD EPYC).", "a search by a learned potential (OrbMol-v2, with a cheap continuum), with single points and forces by B3LYP-D4 in C-PCM water in PySCF (19 atoms): 189 s on 8 vCPUs (AMD EPYC).", "relaxation of the likeliest forms by B3LYP-D4 in C-PCM water, in PySCF (3 atoms): 17 s on 4 vCPUs (AMD EPYC).", "vibrations by B3LYP-D4 in C-PCM water, in PySCF, 3 runs (3 to 14 atoms): 5 to 431 s each on 4 vCPUs (AMD EPYC, Intel Xeon).", "def2-TZVPD single points in PySCF, in four functionals in SMD water, and in ωB97M-V also in C-PCM and a vacuum, 11 runs (3 to 19 atoms): 11 to 508 s each on 4 vCPUs (AMD EPYC, Intel Xeon).", "vibrations by B3LYP-D4 in C-PCM water, in PySCF, 4 runs (19 to 24 atoms): 258 to 1,031 s each on 16 vCPUs (AMD EPYC).", "a search of outer waters by a learned potential (OrbMol-v2, with a cheap continuum), 10 runs (50 to 63 atoms): 556 to 1,629 s each on 32 vCPUs (AMD EPYC, Intel Xeon).", "relaxation with outer waters by B3LYP-D4 in C-PCM water, in PySCF, 8 runs (50 to 55 atoms): 696 to 1,260 s each on 16 vCPUs (AMD EPYC, Intel Xeon).", "vibrations with outer waters by B3LYP-D4 in C-PCM water, in PySCF, 30 runs (50 to 63 atoms): 1,263 to 4,925 s each on 32 vCPUs (AMD EPYC, Intel Xeon).", "def2-TZVPD single points in PySCF, in three functionals in SMD water, 8 runs (50 to 55 atoms): 992 to 1,486 s each on 16 vCPUs (AMD EPYC, Intel Xeon).", "a search by a learned potential (OrbMol-v2, with a cheap continuum), with single points and forces by B3LYP-D4 in C-PCM water in PySCF, 4 runs (14 to 30 atoms): 101 to 2,262 s each on 16 vCPUs (AMD EPYC, Intel Xeon).", "relaxation of the likeliest forms by B3LYP-D4 in C-PCM water, in PySCF, 2 runs (30 atoms): 2,255 to 2,784 s each on 16 vCPUs (AMD EPYC).", "def2-TZVPD single points in PySCF, in four functionals in SMD water, and in ωB97M-V also in C-PCM and a vacuum, 8 runs (24 to 30 atoms): 792 to 1,889 s each on 8 vCPUs (AMD EPYC, Intel Xeon).", "vibrations by B3LYP-D4 in C-PCM water, in PySCF, 4 runs (27 to 30 atoms): 841 to 1,640 s each on 32 vCPUs (AMD EPYC, Intel Xeon).", "relaxation with outer waters by B3LYP-D4 in C-PCM water, in PySCF, 2 runs (63 atoms): 1,400 to 2,249 s each on 32 vCPUs (AMD EPYC).", "def2-TZVPD single points in PySCF, in three functionals in SMD water, 2 runs (63 atoms): 2,061 to 2,118 s each on 32 vCPUs (Intel Xeon).", "a search by a learned potential (OrbMol-v2, with a cheap continuum), with single points by B3LYP-D4 in C-PCM water in PySCF (19 atoms): 152 s on 16 vCPUs (AMD EPYC)."]}